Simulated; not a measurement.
{"molecule": "Cr(CO)4(N2)", "what": "How tetracarbonyl(dinitrogen)chromium ionises, takes up an electron and breaks into ions, in the gas", "formula": "C4CrN2O4", "ligands": {"CO": "carbonyl", "N2": "dinitrogen"}, "about": "Each species is calculated as one molecule in vacuum, in its lowest form found. Molecules are chosen to fill series, and some have never been made.", "series": ["The ions of M(CO)4(N2), in the gas", "The ions of Cr(CO)4L (L neutral), in the gas", "Ions by the loss of CO from M(CO)4(N2), in the gas", "Ions by the loss of CO from Cr(CO)4L (L neutral), in the gas", "Ions by the loss of N2 from M(CO)4(N2), in the gas", "Ions by the loss of L from Cr(CO)4L (L neutral), in the gas"], "method": {"program": "PySCF 2.15.1, with density fitting. Our own code converges most of its orbitals, by direct minimisation, moves the atoms, and does some of its sums in a faster order.", "structures": "Relaxed in ωB97X-D3(BJ) and def2-TZVP (def2-SVP on C and H past 12 atoms), with core potentials beyond Kr, and with diffuse s and p functions for an anion. Differences of its forces gave the harmonic vibrations. Hirshfeld's charges and spins rest on spherical, spin-restricted Hartree–Fock atoms in their ground configurations, with fractional fillings.", "search": "A neutral's shapes, conformers and spins were searched with the learned potential OrbMol-v2, and then with DFT. Each ion was relaxed in its likely spins, first in def2-SVP, from the neutral's structure, from forms that the potential proposed and, with up to 8 atoms, from stretched and bent ones. It's the lowest form that any start reached, even if its bonds changed. Other isomers weren't searched for, and may lie lower.", "energies": "Differences of single points on those structures, with all electrons and scalar relativity (X2C), in x2c-TZVPPall with diffuse s, p and d functions (on H, x2c-TZVPall with a diffuse s). Each electronic state is the lowest found in ωB97X-D3(BJ), and the other methods start from it. Open shells are unrestricted, and so is a singlet where that was found to lower it. The main method is ωB97M-V, whose VV10 term is added after convergence, and B2GP-PLYP is a double hybrid. Each species has the spin that is lowest in ωB97M-V, unless all three other functionals put another lower. PBE0, and r²SCAN more so, tend to spread a hole or an extra electron too widely, which makes such ions too stable. An anion counts only if it holds its electron, in ωB97M-V and at its own structure, since the energy of one that doesn't depends on the basis.", "shared_terms": "Every method's value includes the same spin–orbit shift, from two-component X2C with Boettger's screening, in a split-valence basis, with 30% exact and 70% non-collinear Slater exchange, whose spin part is scaled where a transition metal's spin would otherwise change. In tests that scaling itself lowered a state by up to 0.14 eV (2% of an ionisation energy), and which states had it isn't recorded. The shift can also miss much of a degenerate level's lowering, which matters most in small radicals of heavy metals. Adiabatic values and thresholds are for 0 K, with the same unscaled zero-point energies. Vertical ones have none. An affinity is positive where the anion lies below the neutral.", "neutrals_whose_search_was_refined_in_PBE0-D3(BJ)_in_dft": ["Cr(CO)4(N2)", "CO", "Cr(CO)4", "N2"]}, "checks_against_measurements": ["On 24 measured vertical ionisation energies of transition metals' compounds (d⁰ and d¹⁰ halides and oxides, metallocenes and two carbonyls), ωB97M-V is off by a mean of 0.22 eV (2.3%), which passes the limit of 5% that was set beforehand, as do its trends. Its mean signed error is -0.7%, and its largest is 0.64 eV. Its differences between related molecules are 32% off, and 27 of the 30 that are clearly not zero have the right sign. The other methods' mean errors are PBE0-D3(BJ) 3.5% on 24, r²SCAN-D4 4.2% on 24, B2GP-PLYP-D3(BJ) 4.2% on 24, CCSD(T) 1.6% on 16.", "On 23 measured adiabatic ionisation energies of transition metals' compounds (small oxides, carbonyls, Cp compounds and three monofluorides), ωB97M-V is off by a mean of 0.22 eV (2.9%), which passes the limit of 5% that was set beforehand, as do its trends. It had no case like this one, so this counts as unchecked.", "On 36 measured adiabatic electron affinities of transition metals' compounds (mostly oxides and carbonyls, with only two halides), ωB97M-V is off by a mean of 0.20 eV (9.8%), which passes the limit of 12% that was set beforehand, as do its trends. It had no case like this one, so this counts as unchecked.", "On 14 measured vertical detachment energies (two thirds of them of metal halides' closed-shell anions), ωB97M-V is off by a mean of 0.13 eV (2.7%), but that is too few to judge. It gave no value for 1 more. Its mean signed error is -2.0%, and its largest is 0.22 eV. Its differences between related molecules are 17% off, and 5 of the 5 that are clearly not zero have the right sign. The other methods' mean errors are PBE0-D3(BJ) 11.1% on 14, r²SCAN-D4 15.0% on 14, B2GP-PLYP-D3(BJ) 5.4% on 14, CCSD(T) 1.2% on 14.", "On 16 measured thresholds of dissociative ionisation (of halomethanes, three hydrides and three carbonyls), ωB97M-V is off by a mean of 0.25 eV (2.1%), which passes the limit of 3% that was set beforehand, as do its trends. Its mean signed error is -2.1%, and its largest is 0.86 eV. Its differences between related molecules are 8% off, and 20 of the 21 that are clearly not zero have the right sign. The other methods' mean errors are PBE0-D3(BJ) 0.8% on 16, r²SCAN-D4 2.1% on 16, B2GP-PLYP-D3(BJ) 4.0% on 16, CCSD(T) 1.0% on 14.", "Vertical affinities and the other thresholds have no check of their own."], "check_of_the_search": "120 of these molecules, of up to 25 atoms, were drawn at random and calculated again from other starts, with twice the search. Of 63 main-group ones, 59 kept their ionisation energies and adiabatic affinity within 0.05 eV (about 0.5% of an ionisation energy), and in 1 a value changed by over 0.2 eV or only one search found the ion. Of 57 with a transition metal, 54 kept their ionisation energies and adiabatic affinity within 0.05 eV (about 0.5% of an ionisation energy), and in none a value changed by over 0.2 eV or only one search found the ion.", "check_in_a_second_code": "Psi4 1.11 repeated ωB97M-V's single points for 56 small molecules drawn at random, from its own first guess and with no search for the electronic state. Of 99 adiabatic ionisation energies and affinities, 88 agree within 0.02 eV (about 0.2% of an ionisation energy, or 1% of an affinity), and 9 differ by over 0.1 eV. In 8 of those Psi4's total energies are the higher, as they would be if it stopped in a higher state. The median difference is 0.3 meV. ", "doubts": ["Some of these results are doubtful; see the notes after them."], "ionisation": {"vertical_ionisation_energy": {"eV": {"ωB97M-V": 7.68, "PBE0-D3(BJ)": 8.0, "r²SCAN-D4": 8.29, "B2GP-PLYP-D3(BJ)": 8.8}, "agreement": "They agree on its sign, and span 1.12 eV (15% of ωB97M-V's).", "of_which_eV": {"spin–orbit": 0.0}}, "adiabatic_ionisation_energy": {"eV": {"ωB97M-V": 6.92, "PBE0-D3(BJ)": 7.49, "r²SCAN-D4": 8.21, "B2GP-PLYP-D3(BJ)": 8.82}, "agreement": "They agree on its sign, and span 1.90 eV (27% of ωB97M-V's).", "of_which_eV": {"zero-point": -0.1, "spin–orbit": 0.0}}, "the_ion's_relaxation_from_the_neutral's_structure_in_ωB97M-V_eV": -0.65, "the_orbital_that_is_emptied_in_ωB97M-V": {"percent_on": {"Cr 3d": 73, "O 2p": 13, "C 2p": 8}, "rms_radius_Å": 1.6, "without_that_electron_it_is_a": "doublet"}}, "attachment": {"vertical_electron_affinity": {"eV": {"ωB97M-V": 1.41, "PBE0-D3(BJ)": 1.74, "r²SCAN-D4": 1.93, "B2GP-PLYP-D3(BJ)": 1.91}, "agreement": "They agree on its sign, and span 0.52 eV (37% of ωB97M-V's).", "of_which_eV": {"spin–orbit": 0.0}}, "adiabatic_electron_affinity": {"eV": {"ωB97M-V": 1.64, "PBE0-D3(BJ)": 2.04, "r²SCAN-D4": 2.28, "B2GP-PLYP-D3(BJ)": 1.37}, "agreement": "They agree on its sign, and span 0.91 eV (55% of ωB97M-V's).", "of_which_eV": {"zero-point": 0.02, "spin–orbit": 0.0}}, "anion's_vertical_detachment_energy": {"eV": {"ωB97M-V": 1.92, "PBE0-D3(BJ)": 2.23, "r²SCAN-D4": 2.39, "B2GP-PLYP-D3(BJ)": 1.52}, "agreement": "They agree on its sign, and span 0.87 eV (45% of ωB97M-V's).", "of_which_eV": {"spin–orbit": 0.0}}, "the_ion's_relaxation_from_the_neutral's_structure_in_ωB97M-V_eV": -0.21, "the_extra_electron's_orbital_in_the_relaxed_anion_in_ωB97M-V": {"percent_on": {"Cr 3d": 33, "C 2p": 29, "N 2p": 15, "O 2p": 12, "beyond the free atoms' filled and partly filled shells": 6}, "rms_radius_Å": 2.0, "without_that_electron_it_is_a": "singlet"}}, "breaking": {"a_threshold_is": "The least energy that an electron has to bring, for two parts at rest in their lowest forms. An ion can appear later than that, since no barrier or rate of breaking is calculated, and attachment happens only at the molecule's resonances, which aren't calculated either. A negative threshold means that the step gives out energy. To break a bond into neutrals or an ion pair, an electron usually has to excite the molecule first, which can take several eV more than the energy given. Only the breaks that are listed were calculated, and another, such as one within a ligand or the loss of H2 or HX, may need less.", "breaks": [{"parts": [{"species": "Cr(CO)3(N2)", "name": "tricarbonyl(dinitrogen)chromium", "spins": {"Cr(CO)3(N2)": "singlet", "Cr(CO)3(N2)⁺": "sextet", "Cr(CO)3(N2)⁻": "doublet"}, "in_ωB97M-V_eV": {"adiabatic ionisation energy": 5.89, "adiabatic electron affinity": 1.34}}, {"species": "CO", "name": "carbon monoxide", "spins": {"CO": "singlet", "CO⁺": "doublet"}, "in_ωB97M-V_eV": {"adiabatic ionisation energy": 14.21}, "notes": ["No form of CO⁻ was found that holds its electron and lies less than 1 eV above CO, in ωB97X-D3(BJ) and without zero-point energy."]}], "thresholds": [{"bond dissociation energy at 0 K": "Cr(CO)4(N2) → Cr(CO)3(N2) + CO", "eV": {"ωB97M-V": 1.49, "PBE0-D3(BJ)": 1.72, "r²SCAN-D4": 1.8, "B2GP-PLYP-D3(BJ)": 1.79}, "agreement": "They agree on its sign, and span 0.31 eV (21% of ωB97M-V's).", "of_which_eV": {"zero-point": -0.1, "spin–orbit": 0.0}}, {"dissociative ionisation": "e⁻ + Cr(CO)4(N2) → Cr(CO)3(N2)⁺ + CO + 2 e⁻", "eV": {"ωB97M-V": 7.39, "PBE0-D3(BJ)": 8.24, "r²SCAN-D4": 9.17, "B2GP-PLYP-D3(BJ)": 9.3}, "agreement": "They agree on its sign, and span 1.91 eV (26% of ωB97M-V's).", "of_which_eV": {"zero-point": -0.24, "spin–orbit": 0.0}, "dissociation_energy_of_Cr(CO)4(N2)⁺_into_these_in_ωB97M-V_eV": 0.47}, {"dissociative ionisation": "e⁻ + Cr(CO)4(N2) → Cr(CO)3(N2) + CO⁺ + 2 e⁻", "eV": {"ωB97M-V": 15.71, "PBE0-D3(BJ)": 15.7, "r²SCAN-D4": 15.63, "B2GP-PLYP-D3(BJ)": 15.81}, "agreement": "They agree on its sign, and span 0.18 eV (1% of ωB97M-V's).", "of_which_eV": {"zero-point": -0.09, "spin–orbit": 0.0}, "dissociation_energy_of_Cr(CO)4(N2)⁺_into_these_in_ωB97M-V_eV": 8.79}, {"dissociative attachment": "e⁻ + Cr(CO)4(N2) → Cr(CO)3(N2)⁻ + CO", "eV": {"ωB97M-V": 0.16, "PBE0-D3(BJ)": 0.05, "r²SCAN-D4": -0.11, "B2GP-PLYP-D3(BJ)": 1.31}, "agreement": "They disagree on its sign, and span 1.42 eV (888% of ωB97M-V's).", "of_which_eV": {"zero-point": -0.15, "spin–orbit": 0.0}, "dissociation_energy_of_Cr(CO)4(N2)⁻_into_these_in_ωB97M-V_eV": 1.8}, {"ion pair": "e⁻ + Cr(CO)4(N2) → Cr(CO)3(N2)⁻ + CO⁺ + e⁻", "eV": {"ωB97M-V": 14.37, "PBE0-D3(BJ)": 14.03, "r²SCAN-D4": 13.72, "B2GP-PLYP-D3(BJ)": 15.34}, "agreement": "They agree on its sign, and span 1.62 eV (11% of ωB97M-V's).", "of_which_eV": {"zero-point": -0.14, "spin–orbit": 0.0}}]}, {"parts": [{"species": "Cr(CO)4", "name": "tetracarbonylchromium", "spins": {"Cr(CO)4": "singlet", "Cr(CO)4⁺": "sextet", "Cr(CO)4⁻": "doublet"}, "in_ωB97M-V_eV": {"adiabatic ionisation energy": 6.25, "adiabatic electron affinity": 1.51}}, {"species": "N2", "name": "nitrogen", "spins": {"N2": "singlet", "N2⁺": "doublet"}, "in_ωB97M-V_eV": {"adiabatic ionisation energy": 15.95}, "notes": ["No form of N2⁻ was found that holds its electron and lies less than 1 eV above N2, in ωB97X-D3(BJ) and without zero-point energy."]}], "thresholds": [{"bond dissociation energy at 0 K": "Cr(CO)4(N2) → Cr(CO)4 + N2", "eV": {"ωB97M-V": 0.8, "PBE0-D3(BJ)": 0.96, "r²SCAN-D4": 1.05, "B2GP-PLYP-D3(BJ)": 1.05}, "agreement": "They agree on its sign, and span 0.25 eV (31% of ωB97M-V's).", "of_which_eV": {"zero-point": -0.08, "spin–orbit": 0.0}}, {"dissociative ionisation": "e⁻ + Cr(CO)4(N2) → Cr(CO)4⁺ + N2 + 2 e⁻", "eV": {"ωB97M-V": 7.05, "PBE0-D3(BJ)": 7.86, "r²SCAN-D4": 8.75, "B2GP-PLYP-D3(BJ)": 8.94}, "agreement": "They agree on its sign, and span 1.89 eV (27% of ωB97M-V's).", "of_which_eV": {"zero-point": -0.22, "spin–orbit": 0.0}, "dissociation_energy_of_Cr(CO)4(N2)⁺_into_these_in_ωB97M-V_eV": 0.13}, {"dissociative ionisation": "e⁻ + Cr(CO)4(N2) → Cr(CO)4 + N2⁺ + 2 e⁻", "eV": {"ωB97M-V": 16.75, "PBE0-D3(BJ)": 16.69, "r²SCAN-D4": 16.61, "B2GP-PLYP-D3(BJ)": 16.61}, "agreement": "They agree on its sign, and span 0.14 eV (1% of ωB97M-V's).", "of_which_eV": {"zero-point": -0.08, "spin–orbit": 0.0}, "dissociation_energy_of_Cr(CO)4(N2)⁺_into_these_in_ωB97M-V_eV": 9.83}, {"dissociative attachment": "e⁻ + Cr(CO)4(N2) → Cr(CO)4⁻ + N2", "eV": {"ωB97M-V": -0.71, "PBE0-D3(BJ)": -0.85, "r²SCAN-D4": -0.96, "B2GP-PLYP-D3(BJ)": -0.68}, "agreement": "They agree on its sign, and span 0.28 eV (39% of ωB97M-V's).", "of_which_eV": {"zero-point": -0.11, "spin–orbit": 0.0}, "dissociation_energy_of_Cr(CO)4(N2)⁻_into_these_in_ωB97M-V_eV": 0.93}, {"ion pair": "e⁻ + Cr(CO)4(N2) → Cr(CO)4⁻ + N2⁺ + e⁻", "eV": {"ωB97M-V": 15.24, "PBE0-D3(BJ)": 14.88, "r²SCAN-D4": 14.6, "B2GP-PLYP-D3(BJ)": 14.88}, "agreement": "They agree on its sign, and span 0.64 eV (4% of ωB97M-V's).", "of_which_eV": {"zero-point": -0.12, "spin–orbit": 0.0}}]}], "notes": ["In ωB97M-V the lowest dissociative ionisation here is e⁻ + Cr(CO)4(N2) → Cr(CO)4⁺ + N2 + 2 e⁻, at 7.05 eV. It's the lowest in the other methods too.", "In ωB97M-V the lowest dissociative attachment here is e⁻ + Cr(CO)4(N2) → Cr(CO)4⁻ + N2, at -0.71 eV. It's the lowest in the other methods too."]}, "structures": [{"species": "Cr(CO)4(N2)", "spin": "singlet", "in_ωB97X-D3(BJ)": {"parts": [{"part": "Cr", "count": 1, "Hirshfeld_charge_e": 0.29}, {"part": "CO", "count": 2, "distances_Å": {"Cr–C": 1.913}, "Hirshfeld_charge_e": -0.06}, {"part": "CO", "count": 1, "distances_Å": {"Cr–C": 1.837}, "Hirshfeld_charge_e": -0.13}, {"part": "CO", "count": 1, "distances_Å": {"Cr–C": 1.869}, "Hirshfeld_charge_e": -0.1}, {"part": "N2", "count": 1, "distances_Å": {"Cr–N": 2.016}, "Hirshfeld_charge_e": 0.05}], "angles_degrees": {"C–Cr–C": [88, 91, 175], "C–Cr–N": [92, 96, 173]}, "zero_point_energy_eV": 1.152, "atoms_Å": "Cr 0.000 0.000 0.000; C 1.651 0.621 -0.741; O 2.580 1.068 -1.224; C -0.838 0.536 -1.544; O -1.362 0.875 -2.505; C -1.716 -0.454 0.712; O -2.775 -0.641 1.087; C -0.223 1.701 0.741; O -0.372 2.749 1.172; N 0.350 -1.896 -0.591; N 0.544 -2.927 -0.905"}}, {"species": "Cr(CO)4(N2)⁺", "spin": "quartet", "⟨S²⟩_in_ωB97M-V": 3.82, "spins_relaxed": ["doublet", "quartet"], "electronic_energies_of_other_low_spins_over_this_one_eV": {"doublet": {"ωB97M-V": 0.24, "PBE0-D3(BJ)": 0.22, "r²SCAN-D4": -0.06, "B2GP-PLYP-D3(BJ)": -0.19}}, "starts_relaxed": {"by the learned potential": 54, "by DFT": 5}, "in_ωB97X-D3(BJ)": {"parts": [{"part": "Cr", "count": 1, "Hirshfeld_charge_e": 0.39, "Hirshfeld_spin": 2.76}, {"part": "CO", "count": 4, "distances_Å": {"Cr–C": 2.041}, "Hirshfeld_charge_e": 0.11, "Hirshfeld_spin": 0.04}, {"part": "N2", "count": 1, "distances_Å": {"Cr–N": 2.344}, "Hirshfeld_charge_e": 0.16, "Hirshfeld_spin": 0.07}], "angles_degrees": {"C–Cr–C": [89, 166], "C–Cr–N": [97]}, "zero_point_energy_eV": 1.048, "atoms_Å": "Cr 0.000 0.000 0.000; C 1.067 -0.071 1.739; O 1.645 -0.109 2.700; C -0.098 2.030 0.181; O -0.162 3.146 0.287; C -1.459 0.091 -1.424; O -2.269 0.145 -2.200; C -0.300 -2.015 0.137; O -0.473 -3.121 0.220; N 1.834 -0.080 -1.458; N 2.689 -0.116 -2.132"}}, {"species": "Cr(CO)4(N2)⁻", "spin": "doublet", "⟨S²⟩_in_ωB97M-V": 0.76, "spins_relaxed": ["doublet", "quartet"], "starts_relaxed": {"by the learned potential": 21, "by DFT": 4}, "in_ωB97X-D3(BJ)": {"parts": [{"part": "Cr", "count": 1, "Hirshfeld_charge_e": 0.13, "Hirshfeld_spin": 0.39}, {"part": "CO", "count": 2, "distances_Å": {"Cr–C": 1.878}, "Hirshfeld_charge_e": -0.23, "Hirshfeld_spin": 0.16}, {"part": "CO", "count": 1, "distances_Å": {"Cr–C": 1.808}, "Hirshfeld_charge_e": -0.28, "Hirshfeld_spin": -0.01}, {"part": "CO", "count": 1, "distances_Å": {"Cr–C": 1.838}, "Hirshfeld_charge_e": -0.26, "Hirshfeld_spin": 0.11}, {"part": "N2", "count": 1, "distances_Å": {"Cr–N": 1.951}, "Hirshfeld_charge_e": -0.13, "Hirshfeld_spin": 0.19}], "angles_degrees": {"C–Cr–C": [87, 94, 95, 170], "C–Cr–N": [92, 102, 163]}, "zero_point_energy_eV": 1.131, "atoms_Å": "Cr 0.000 0.000 0.000; C 1.689 0.588 -0.573; O 2.698 1.022 -0.938; C -0.840 0.534 -1.509; O -1.384 0.898 -2.471; C -1.591 -0.486 0.870; O -2.598 -0.711 1.394; C -0.160 1.623 0.848; O -0.268 2.653 1.374; N 0.430 -1.858 -0.411; N 0.678 -2.913 -0.641"}}], "notes_on_the_results": {"doubts": ["ωB97M-V lies 0.85 eV outside the other functionals' range for e⁻ + Cr(CO)4(N2) → Cr(CO)3(N2)⁺ + CO + 2 e⁻ (and over 0.3 eV for the vertical ionisation energy, the vertical electron affinity, the adiabatic ionisation energy and 2 more thresholds), so the main value is unsure. In smaller compounds of transition metals where it did so, CCSD(T) usually lay towards the others.", "The double hybrid lies 1.16 eV outside the other functionals' range for e⁻ + Cr(CO)4(N2) → Cr(CO)3(N2)⁻ + CO (and over 0.6 eV for the adiabatic ionisation energy and 1 more threshold). Either side may be wrong, as where one determinant describes a species badly.", "The methods disagree on the spin of Cr(CO)4(N2)⁺: the doublet is lower in r²SCAN-D4 and B2GP-PLYP-D3(BJ), by up to 0.19 eV. The relaxed Cr(CO)4(N2)⁺ is taken as the quartet in every method.", "In the reference determinant of B2GP-PLYP-D3(BJ), Cr(CO)4(N2)⁺ is a mixture of spins (⟨S²⟩ is 4.06, against 3.75 for a pure quartet), which makes B2GP-PLYP-D3(BJ) less sure.", "In the reference determinant of B2GP-PLYP-D3(BJ), Cr(CO)4(N2)⁻ is a mixture of spins (⟨S²⟩ is 1.17, against 0.75 for a pure doublet), which makes B2GP-PLYP-D3(BJ) less sure.", "In the reference determinant of B2GP-PLYP-D3(BJ), Cr(CO)3(N2)⁻ is a mixture of spins (⟨S²⟩ is 1.58, against 0.75 for a pure doublet), which makes B2GP-PLYP-D3(BJ) less sure.", "The methods disagree on the spin of Cr(CO)4⁺: the quartet is lower in PBE0-D3(BJ) and r²SCAN-D4, by up to 0.15 eV. The relaxed Cr(CO)4⁺ is taken as the sextet in every method.", "In the reference determinant of B2GP-PLYP-D3(BJ), Cr(CO)4⁻ is a mixture of spins (⟨S²⟩ is 0.96, against 0.75 for a pure doublet), which makes B2GP-PLYP-D3(BJ) less sure.", "In B2GP-PLYP-D3(BJ) the adiabatic ionisation energy is above the vertical one, by up to 0.12 eV in electronic energy, which a method's own lowest structures and states couldn't give. These are single points on ωB97X-D3(BJ)'s, so at least one of the two values is poor there.", "In B2GP-PLYP-D3(BJ) the vertical affinity is above the adiabatic one, by up to 0.56 eV in electronic energy, which a method's own lowest structures and states couldn't give. These are single points on ωB97X-D3(BJ)'s, so at least one of the two values is poor there."]}, "run_times": ["ωB97X-D3(BJ) relaxations of a neutral species, with its vibrations, and its single points in four functionals and with spin–orbit coupling, and its ions at that structure, its Hartree–Fock orbitals and its dipole in small fields, in PySCF, 3 runs (9 to 11 atoms): 1,621 to 2,415 s each on 8 vCPUs (AMD EPYC, Intel Xeon).", "search over the ions' shapes, conformers and spins, with the learned potential OrbMol-v2, 3 runs (9 to 11 atoms): 52 to 66 s each on 4 vCPUs (AMD EPYC, Intel Xeon).", "ωB97X-D3(BJ) relaxations of a cation, with its vibrations, and its single points in four functionals and with spin–orbit coupling, in PySCF, 3 runs (9 to 11 atoms): 1,028 to 3,398 s each on 8 vCPUs (AMD EPYC).", "ωB97X-D3(BJ) relaxations of an anion, with its vibrations, and its single points in four functionals and with spin–orbit coupling, in PySCF, 3 runs (9 to 11 atoms): 2,830 to 4,321 s each on 8 vCPUs (AMD EPYC).", "search over shapes, conformers and spins, with the learned potential OrbMol-v2 (9 atoms): 42 s on 4 vCPUs (AMD EPYC).", "ωB97X-D3(BJ) relaxations of a neutral species, with its vibrations, and its single points in four functionals and with spin–orbit coupling, and its ions at that structure, its Hartree–Fock orbitals and its dipole in small fields, in PySCF, 2 runs (2 atoms): 21 to 27 s each on 4 vCPUs (AMD EPYC).", "ωB97X-D3(BJ) relaxations of a cation, with its vibrations, and its single points in four functionals and with spin–orbit coupling, in PySCF, 2 runs (2 atoms): 26 to 27 s each on 4 vCPUs (AMD EPYC).", "ωB97X-D3(BJ) relaxations of an anion, in PySCF, 2 runs (2 atoms): 14 s each on 4 vCPUs (AMD EPYC)."]}